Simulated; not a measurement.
{"formula": "BaPtRhO6", "space_group": "P312", "property": "Bader charges", "method": {"name": "r²SCAN, with Bader's analysis of the density", "program": "our DFT code", "known_error": "In our tests on over 100 crystals, our DFT code's and VASP's mean charges of an element differed by 0.01 e in the median, and by about 0.3 e at most, in perchlorates, where our DFT code's match a calculation with all the electrons."}, "notes": ["A Bader charge is not an oxidation state: in a salt it's usually smaller, and in an alloy it also counts how the atoms share the space.", "Our own script averages the atoms' charges, and gives any maximum of the density on a bond between two like atoms of a non-metal or metalloid to those atoms.", "The values leave out spin–orbit coupling.", "The remaining notes are on the crystal's structure and ground state.", "The ground state's two gaps alone don't show whether spin–orbit coupling has inverted the bands.", "The magnetic orders were compared without spin–orbit coupling, which is strong on Rh, and can change which is lowest.", "r²SCAN can choose the wrong magnetic order, or give one to a crystal that really has none."], "caution": "The crystal's structure or ground state is in some doubt; see the notes after the results.", "values": {"mean_charges_e": {"Ba": 1.71, "Pt": 1.81, "Rh": 1.84, "O": -0.89}, "mean_basin_volumes_Å3": {"Ba": 26.0, "Pt": 12.2, "Rh": 10.3, "O": 14.5}}, "structure": {"cell": {"a": 5.234, "c": 5.748}, "sites": [["Ba", "1a", 0, 0, 0], ["Pt", "1d", "1/3", "2/3", 0.5], ["Rh", "1f", "2/3", "1/3", 0.5], ["O", "6l", 0.3768, 0.004, 0.3139]], "relaxed_in": "r²SCAN", "starting_structure": "a calculated one from the Alexandria database"}, "ground_state": {"method": "r²SCAN", "program": "our DFT code", "energy_above_hull_meV_per_atom": 53, "magnetic_order": "antiferromagnetic", "kind_of_order_is_decided_in_this_method": false}, "notes_on_the_results": {"notes": ["The remaining notes are on the crystal's structure and ground state.", "The magnetic order is undecided, since the lowest states are too close to rank with confidence.", "The Rh ions lie on a symmetry axis and, by a rough count from the net moment, may have their d level partly filled, and no run started from a Jahn–Teller distortion that alternates from ion to ion. So r²SCAN could have missed a gap that needs such a distortion, or an order of the orbitals or charges.", "Without a U, the gap in r²SCAN of a compound with moments on an open d shell can be several times too narrow."]}, "run_times": {"this_property": ["Our DFT code, r²SCAN single point with Bader charges (18 atoms, 500 k-points, spin-polarised): 34 s on 16 vCPUs (AMD EPYC)."]}}